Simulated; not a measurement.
{"formula": "Sr5Al3F19", "space_group": "I4/m", "property": "effective masses", "method": {"name": "r²SCAN without spin–orbit coupling or phonons, as the bare bands' conductivity masses, averaged over each edge's carriers at 300 K", "program": "The DFT code and BoltzTraP2 26.3.1", "known_error": "We have no test on bands as narrow as its holes', whose masses depend strongly on the functional, and whose real carriers often hop as small polarons, while in our tests the electrons' masses of 12 semiconductors were 8% off HSE06's."}, "notes": ["A carrier's mass is the harmonic mean over directions.", "The distance to the next band is the least at one k-point, among the states within 0.1 eV of the edge.", "A density-of-states mass gives the effective density of states at 300 K, and can lie under the conductivity mass where a band isn't parabolic.", "Values are capped at 50 mₑ. A heavier mass is only rough, and the interpolation's noise can make it far too light.", "Coordinates of k are in the reciprocal axes of the conventional cell.", "The remaining notes are on the crystal's structure and ground state.", "The gap of a halide in r²SCAN is typically 25 to 35% too narrow, by our tests."], "values": {"electron_mass_mₑ": 0.57, "electron_masses_by_direction_mₑ": {"in the ab plane": 0.56, "along c": 0.59}, "electron_density_of_states_mass_mₑ": 0.56, "effective_density_of_conduction_states_at_300_K_per_cm3": 1.1e+19, "conduction_bottom_at": "Γ", "distance_to_the_next_conduction_band_eV": 1.03, "hole_mass_mₑ": "over 50", "hole_masses_by_direction_mₑ": {"in the ab plane": "over 50", "along c": 24}, "hole_density_of_states_mass_mₑ": 27, "effective_density_of_valence_states_at_300_K_per_cm3": 3.6e+21, "valence_top_at": "zone-boundary point k = (0.5, 0.5, 0.5)", "distance_to_the_next_valence_band_eV": 0.0}, "structure": {"cell": {"a": 14.052, "c": 7.151}, "sites": [["Sr", "4d", 0, 0.5, 0.25], ["Sr", "8h", 0.0544, 0.2178, 0], ["Sr", "8h", 0.2535, 0.4239, 0], ["Al", "4e", 0, 0, 0.2523], ["Al", "8h", 0.1788, 0.6593, 0], ["F", "2a", 0, 0, 0], ["F", "2b", 0, 0, 0.5], ["F", "8h", 0.0728, 0.3831, 0], ["F", "8h", 0.1151, 0.5476, 0], ["F", "8h", 0.2327, 0.2457, 0], ["F", "16i", 0.047, 0.8818, 0.2406], ["F", "16i", 0.0949, 0.7009, 0.1748], ["F", "16i", 0.1051, 0.2441, 0.3276]], "relaxed_in": "r²SCAN", "starting_structure": "a calculated one from the Materials Project"}, "ground_state": {"method": "r²SCAN", "program": "dft", "energy_above_hull_meV_per_atom": 12, "magnetic_order": "none"}, "notes_on_the_results": {"notes": ["Holes, whose edge lies at the zone-boundary point k = (0.5, 0.5, 0.5): 110 mₑ in the ab plane and 24.0 along c, with a harmonic mean of 50. Their density-of-states mass, with all bands and valleys, is 27.3 mₑ. At the edge's own wavevector, the next band lies 0.02 eV lower. Among the states within 0.1 eV of the edge, that vertical distance falls to zero."]}, "run_times": {"this_property": ["r²SCAN single point with band energies, 5 runs (54 atoms, 24 k-points): from 23 s (bands at 15 k-points) to 3.5 min (bands at 320 k-points) on 16 vCPUs (AMD EPYC), summing to 8.4 min.", "BoltzTraP2, band interpolation and Boltzmann transport (54 atoms, 24 bands, 171 irreducible k-points): 6 s on 4 vCPUs (AMD EPYC).", "Together these used 2.3 vCPU-hours."]}}